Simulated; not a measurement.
{"series": "A molecule breaks one of a surface atom's bonds (the etchant: HF; the proton's relay: none; the surface: Si(100)-(2×1), with one Br on each dimer atom; the site: 1; the atom's end groups at first: Br; the kind of bond: one to the solid; the earlier steps' gas: Br₂)", "what_changes": "the number of earlier steps on that atom", "about": "These values are gathered from the members' own records, and the series may have further members that aren't given here. A pair of members is compared in the methods that have both. The methods disagree on it if two put it in opposite orders, each by more than any stated margin, and it's otherwise too close to tell if one is within that margin. Signs are counted likewise. A percentage is null where the mean size is within the margin. Agreement between methods doesn't show that they're right.", "quantities": [{"quantity": "the barrier from the lowest earlier minimum on the surface to the saddle, in eV", "methods_and_checks": [{"for": ["0, (*Si)₂(*SiBr)SiBr, bond to *SiBr (a dimer bond)", "2, (*Si)SiBr₃, bond to *Si (a back bond)"], "about": "Plane-wave PAW DFT on slabs in VASP 6.6.1, with no zero-point terms. A learned potential proposed the structures, r²SCAN+rVV10 converged them, and any other method is a single point on those. Where 17 saddles from the same search were set against experiments, mostly for small molecules on silicon and metals, r²SCAN+rVV10's energy from the gas was off by 0.38 eV on average (70% of their mean size), and too low in 16. Against seven measured activation energies of eliminations from silanes, halodisilanes and germanes in the gas, r²SCAN+rVV10 with zero-point terms was off by 0.18 eV on average (8%), and missed our mark on the changes between like reactions (0.28 eV off, or about 100% of their mean size). On those molecules ωB97M-V (7%) and CCSD(T) (5%) met our marks. The highest step of one atom's removal didn't predict the measured activation energies of eight whole etches of Si and SiO₂, and missed our mark. Three of those, all by halogens or their atoms, had a stage for which no path to a stable product was found, and the other five were off by 0.8 eV on average (about 80%). These checks, and any counts of repeated searches, are from calculations in our DFT code, another code. The quickest 26 of 28 steps that were searched afresh in both codes had the same sort of outcome, though in one a search found only a part of the path. Their r²SCAN+rVV10 barriers and other energies differed by a mean 0.018 eV (under 2%), and by at most 0.05 eV but for two reaction energies (0.13 and 0.28 eV), whose searches probably found different products. The other 2 weren't compared. RPBE has no dispersion term, so can put a state that dispersion binds, as it does a large adsorbed molecule, far too high. The methods' agreement is therefore also counted without it. A value “on a cluster” is a hybrid's on the slab, corrected to the named method on a cluster that is cut from it, and so isn't independent of that hybrid's."}, {"for": ["1, (*Si)₂SiBr₂, bond to *Si (a back bond)"], "about": "Plane-wave PAW DFT on slabs in VASP 6.6.1, with no zero-point terms. A learned potential proposed the structures, r²SCAN+rVV10 converged them, and any other method is a single point on those. Where 17 saddles from the same search were set against experiments, mostly for small molecules on silicon and metals, r²SCAN+rVV10's energy from the gas was off by 0.38 eV on average (70% of their mean size), and too low in 16. Against seven measured activation energies of eliminations from silanes, halodisilanes and germanes in the gas, r²SCAN+rVV10 with zero-point terms was off by 0.18 eV on average (8%), and missed our mark on the changes between like reactions (0.28 eV off, or about 100% of their mean size). On those molecules ωB97M-V (7%) and CCSD(T) (5%) met our marks. The highest step of one atom's removal didn't predict the measured activation energies of eight whole etches of Si and SiO₂, and missed our mark. Three of those, all by halogens or their atoms, had a stage for which no path to a stable product was found, and the other five were off by 0.8 eV on average (about 80%). These checks, and any counts of repeated searches, are from calculations in our DFT code, another code. The quickest 26 of 28 steps that were searched afresh in both codes had the same sort of outcome, though in one a search found only a part of the path. Their r²SCAN+rVV10 barriers and other energies differed by a mean 0.018 eV (under 2%), and by at most 0.05 eV but for two reaction energies (0.13 and 0.28 eV), whose searches probably found different products. The other 2 weren't compared. RPBE has no dispersion term, so can put a state that dispersion binds, as it does a large adsorbed molecule, far too high. The methods' agreement is therefore also counted without it."}]}, {"quantity": "the largest rise on the whole way from the reactants to the products, any desorption included, in eV", "methods_and_checks": [{"for": ["0, (*Si)₂(*SiBr)SiBr, bond to *SiBr (a dimer bond)", "2, (*Si)SiBr₃, bond to *Si (a back bond)"], "about": "Plane-wave PAW DFT on slabs in VASP 6.6.1, with no zero-point terms. A learned potential proposed the structures, r²SCAN+rVV10 converged them, and any other method is a single point on those. Where 17 saddles from the same search were set against experiments, mostly for small molecules on silicon and metals, r²SCAN+rVV10's energy from the gas was off by 0.38 eV on average (70% of their mean size), and too low in 16. Against seven measured activation energies of eliminations from silanes, halodisilanes and germanes in the gas, r²SCAN+rVV10 with zero-point terms was off by 0.18 eV on average (8%), and missed our mark on the changes between like reactions (0.28 eV off, or about 100% of their mean size). On those molecules ωB97M-V (7%) and CCSD(T) (5%) met our marks. The highest step of one atom's removal didn't predict the measured activation energies of eight whole etches of Si and SiO₂, and missed our mark. Three of those, all by halogens or their atoms, had a stage for which no path to a stable product was found, and the other five were off by 0.8 eV on average (about 80%). These checks, and any counts of repeated searches, are from calculations in our DFT code, another code. The quickest 26 of 28 steps that were searched afresh in both codes had the same sort of outcome, though in one a search found only a part of the path. Their r²SCAN+rVV10 barriers and other energies differed by a mean 0.018 eV (under 2%), and by at most 0.05 eV but for two reaction energies (0.13 and 0.28 eV), whose searches probably found different products. The other 2 weren't compared. RPBE has no dispersion term, so can put a state that dispersion binds, as it does a large adsorbed molecule, far too high. The methods' agreement is therefore also counted without it. A value “on a cluster” is a hybrid's on the slab, corrected to the named method on a cluster that is cut from it, and so isn't independent of that hybrid's."}, {"for": ["1, (*Si)₂SiBr₂, bond to *Si (a back bond)"], "about": "Plane-wave PAW DFT on slabs in VASP 6.6.1, with no zero-point terms. A learned potential proposed the structures, r²SCAN+rVV10 converged them, and any other method is a single point on those. Where 17 saddles from the same search were set against experiments, mostly for small molecules on silicon and metals, r²SCAN+rVV10's energy from the gas was off by 0.38 eV on average (70% of their mean size), and too low in 16. Against seven measured activation energies of eliminations from silanes, halodisilanes and germanes in the gas, r²SCAN+rVV10 with zero-point terms was off by 0.18 eV on average (8%), and missed our mark on the changes between like reactions (0.28 eV off, or about 100% of their mean size). On those molecules ωB97M-V (7%) and CCSD(T) (5%) met our marks. The highest step of one atom's removal didn't predict the measured activation energies of eight whole etches of Si and SiO₂, and missed our mark. Three of those, all by halogens or their atoms, had a stage for which no path to a stable product was found, and the other five were off by 0.8 eV on average (about 80%). These checks, and any counts of repeated searches, are from calculations in our DFT code, another code. The quickest 26 of 28 steps that were searched afresh in both codes had the same sort of outcome, though in one a search found only a part of the path. Their r²SCAN+rVV10 barriers and other energies differed by a mean 0.018 eV (under 2%), and by at most 0.05 eV but for two reaction energies (0.13 and 0.28 eV), whose searches probably found different products. The other 2 weren't compared. RPBE has no dispersion term, so can put a state that dispersion binds, as it does a large adsorbed molecule, far too high. The methods' agreement is therefore also counted without it."}]}, {"quantity": "the saddle's energy from the gas, in eV", "methods_and_checks": [{"for": ["0, (*Si)₂(*SiBr)SiBr, bond to *SiBr (a dimer bond)", "2, (*Si)SiBr₃, bond to *Si (a back bond)"], "about": "Plane-wave PAW DFT on slabs in VASP 6.6.1, with no zero-point terms. A learned potential proposed the structures, r²SCAN+rVV10 converged them, and any other method is a single point on those. Where 17 saddles from the same search were set against experiments, mostly for small molecules on silicon and metals, r²SCAN+rVV10's energy from the gas was off by 0.38 eV on average (70% of their mean size), and too low in 16. Against seven measured activation energies of eliminations from silanes, halodisilanes and germanes in the gas, r²SCAN+rVV10 with zero-point terms was off by 0.18 eV on average (8%), and missed our mark on the changes between like reactions (0.28 eV off, or about 100% of their mean size). On those molecules ωB97M-V (7%) and CCSD(T) (5%) met our marks. The highest step of one atom's removal didn't predict the measured activation energies of eight whole etches of Si and SiO₂, and missed our mark. Three of those, all by halogens or their atoms, had a stage for which no path to a stable product was found, and the other five were off by 0.8 eV on average (about 80%). These checks, and any counts of repeated searches, are from calculations in our DFT code, another code. The quickest 26 of 28 steps that were searched afresh in both codes had the same sort of outcome, though in one a search found only a part of the path. Their r²SCAN+rVV10 barriers and other energies differed by a mean 0.018 eV (under 2%), and by at most 0.05 eV but for two reaction energies (0.13 and 0.28 eV), whose searches probably found different products. The other 2 weren't compared. RPBE has no dispersion term, so can put a state that dispersion binds, as it does a large adsorbed molecule, far too high. The methods' agreement is therefore also counted without it. A value “on a cluster” is a hybrid's on the slab, corrected to the named method on a cluster that is cut from it, and so isn't independent of that hybrid's."}, {"for": ["1, (*Si)₂SiBr₂, bond to *Si (a back bond)"], "about": "Plane-wave PAW DFT on slabs in VASP 6.6.1, with no zero-point terms. A learned potential proposed the structures, r²SCAN+rVV10 converged them, and any other method is a single point on those. Where 17 saddles from the same search were set against experiments, mostly for small molecules on silicon and metals, r²SCAN+rVV10's energy from the gas was off by 0.38 eV on average (70% of their mean size), and too low in 16. Against seven measured activation energies of eliminations from silanes, halodisilanes and germanes in the gas, r²SCAN+rVV10 with zero-point terms was off by 0.18 eV on average (8%), and missed our mark on the changes between like reactions (0.28 eV off, or about 100% of their mean size). On those molecules ωB97M-V (7%) and CCSD(T) (5%) met our marks. The highest step of one atom's removal didn't predict the measured activation energies of eight whole etches of Si and SiO₂, and missed our mark. Three of those, all by halogens or their atoms, had a stage for which no path to a stable product was found, and the other five were off by 0.8 eV on average (about 80%). These checks, and any counts of repeated searches, are from calculations in our DFT code, another code. The quickest 26 of 28 steps that were searched afresh in both codes had the same sort of outcome, though in one a search found only a part of the path. Their r²SCAN+rVV10 barriers and other energies differed by a mean 0.018 eV (under 2%), and by at most 0.05 eV but for two reaction energies (0.13 and 0.28 eV), whose searches probably found different products. The other 2 weren't compared. RPBE has no dispersion term, so can put a state that dispersion binds, as it does a large adsorbed molecule, far too high. The methods' agreement is therefore also counted without it."}]}, {"quantity": "the adsorption energy, in eV", "methods_and_checks": [{"for": ["0, (*Si)₂(*SiBr)SiBr, bond to *SiBr (a dimer bond)", "2, (*Si)SiBr₃, bond to *Si (a back bond)"], "about": "Plane-wave PAW DFT on slabs in VASP 6.6.1, with no zero-point terms. A learned potential proposed the structures, r²SCAN+rVV10 converged them, and any other method is a single point on those. Where 17 saddles from the same search were set against experiments, mostly for small molecules on silicon and metals, r²SCAN+rVV10's energy from the gas was off by 0.38 eV on average (70% of their mean size), and too low in 16. Against seven measured activation energies of eliminations from silanes, halodisilanes and germanes in the gas, r²SCAN+rVV10 with zero-point terms was off by 0.18 eV on average (8%), and missed our mark on the changes between like reactions (0.28 eV off, or about 100% of their mean size). On those molecules ωB97M-V (7%) and CCSD(T) (5%) met our marks. The highest step of one atom's removal didn't predict the measured activation energies of eight whole etches of Si and SiO₂, and missed our mark. Three of those, all by halogens or their atoms, had a stage for which no path to a stable product was found, and the other five were off by 0.8 eV on average (about 80%). These checks, and any counts of repeated searches, are from calculations in our DFT code, another code. The quickest 26 of 28 steps that were searched afresh in both codes had the same sort of outcome, though in one a search found only a part of the path. Their r²SCAN+rVV10 barriers and other energies differed by a mean 0.018 eV (under 2%), and by at most 0.05 eV but for two reaction energies (0.13 and 0.28 eV), whose searches probably found different products. The other 2 weren't compared. RPBE has no dispersion term, so can put a state that dispersion binds, as it does a large adsorbed molecule, far too high. The methods' agreement is therefore also counted without it. A value “on a cluster” is a hybrid's on the slab, corrected to the named method on a cluster that is cut from it, and so isn't independent of that hybrid's."}, {"for": ["1, (*Si)₂SiBr₂, bond to *Si (a back bond)"], "about": "Plane-wave PAW DFT on slabs in VASP 6.6.1, with no zero-point terms. A learned potential proposed the structures, r²SCAN+rVV10 converged them, and any other method is a single point on those. Where 17 saddles from the same search were set against experiments, mostly for small molecules on silicon and metals, r²SCAN+rVV10's energy from the gas was off by 0.38 eV on average (70% of their mean size), and too low in 16. Against seven measured activation energies of eliminations from silanes, halodisilanes and germanes in the gas, r²SCAN+rVV10 with zero-point terms was off by 0.18 eV on average (8%), and missed our mark on the changes between like reactions (0.28 eV off, or about 100% of their mean size). On those molecules ωB97M-V (7%) and CCSD(T) (5%) met our marks. The highest step of one atom's removal didn't predict the measured activation energies of eight whole etches of Si and SiO₂, and missed our mark. Three of those, all by halogens or their atoms, had a stage for which no path to a stable product was found, and the other five were off by 0.8 eV on average (about 80%). These checks, and any counts of repeated searches, are from calculations in our DFT code, another code. The quickest 26 of 28 steps that were searched afresh in both codes had the same sort of outcome, though in one a search found only a part of the path. Their r²SCAN+rVV10 barriers and other energies differed by a mean 0.018 eV (under 2%), and by at most 0.05 eV but for two reaction energies (0.13 and 0.28 eV), whose searches probably found different products. The other 2 weren't compared. RPBE has no dispersion term, so can put a state that dispersion binds, as it does a large adsorbed molecule, far too high. The methods' agreement is therefore also counted without it."}], "members": [{"member": "0, (*Si)₂(*SiBr)SiBr, bond to *SiBr (a dimer bond)", "r²SCAN+rVV10": -0.25, "HSE06-D3(BJ)": -0.12, "rev-vdW-DF2": -0.18, "RPBE": 0.33, "ωB97M-V on a cluster": -0.13}, {"member": "1, (*Si)₂SiBr₂, bond to *Si (a back bond)", "note": "Its own record lists a doubt. One of its site's halogens bridges two atoms. Its layer is crowded, and the value includes that strain or its relief.", "r²SCAN+rVV10": -0.27, "HSE06-D3(BJ)": -0.22, "rev-vdW-DF2": -0.23, "RPBE": -0.05}, {"member": "2, (*Si)SiBr₃, bond to *Si (a back bond)", "note": "Its own record lists a doubt. Earlier steps left its group in a pit, and the value includes the relief of any strain there. Its layer is crowded, and the value includes that strain or its relief.", "r²SCAN+rVV10": -0.31, "HSE06-D3(BJ)": -0.26, "rev-vdW-DF2": -0.28, "RPBE": -0.08, "ωB97M-V on a cluster": -0.24}], "agreement": {"margin": 0.03, "all methods but RPBE and ωB97M-V on a cluster": {"on_each_member's_sign": {"agree": 3, "disagree": 0}, "on_each_pair's_order": {"agree": 2, "disagree": 0, "too_close_to_tell": 1}}, "all methods": {"on_each_member's_sign": {"agree": 2, "disagree": 1}, "on_each_pair's_order": {"agree": 1, "disagree": 0, "too_close_to_tell": 2}}, "HSE06-D3(BJ) against r²SCAN+rVV10": {"on_each_member's_sign": {"agree": 3, "disagree": 0}, "on_each_pair's_order": {"agree": 2, "disagree": 0, "too_close_to_tell": 1}, "mean_difference": 0.0767, "mean_absolute_difference_as_percent_of_the_mean_size": 27.7, "mean_absolute_difference_in_changes_between_members_as_percent_of_their_mean_size": 133.3}, "rev-vdW-DF2 against r²SCAN+rVV10": {"on_each_member's_sign": {"agree": 3, "disagree": 0}, "on_each_pair's_order": {"agree": 2, "disagree": 0, "too_close_to_tell": 1}, "mean_difference": 0.0467, "mean_absolute_difference_as_percent_of_the_mean_size": 16.9, "mean_absolute_difference_in_changes_between_members_as_percent_of_their_mean_size": 66.7}, "RPBE against r²SCAN+rVV10": {"on_each_member's_sign": {"agree": 2, "disagree": 1}, "on_each_pair's_order": {"agree": 1, "disagree": 0, "too_close_to_tell": 2}, "mean_difference": 0.343, "mean_absolute_difference_as_percent_of_the_mean_size": 124.1, "mean_absolute_difference_in_changes_between_members_as_percent_of_their_mean_size": 600.0}, "ωB97M-V on a cluster against r²SCAN+rVV10": {"on_each_member's_sign": {"agree": 2, "disagree": 0}, "on_each_pair's_order": {"agree": 1, "disagree": 0}, "mean_difference": 0.095, "mean_absolute_difference_as_percent_of_the_mean_size": 33.9, "mean_absolute_difference_in_changes_between_members_as_percent_of_their_mean_size": 83.3}}}, {"quantity": "the reaction energy, in eV", "methods_and_checks": [{"for": ["0, (*Si)₂(*SiBr)SiBr, bond to *SiBr (a dimer bond)", "2, (*Si)SiBr₃, bond to *Si (a back bond)"], "about": "Plane-wave PAW DFT on slabs in VASP 6.6.1, with no zero-point terms. A learned potential proposed the structures, r²SCAN+rVV10 converged them, and any other method is a single point on those. Where 17 saddles from the same search were set against experiments, mostly for small molecules on silicon and metals, r²SCAN+rVV10's energy from the gas was off by 0.38 eV on average (70% of their mean size), and too low in 16. Against seven measured activation energies of eliminations from silanes, halodisilanes and germanes in the gas, r²SCAN+rVV10 with zero-point terms was off by 0.18 eV on average (8%), and missed our mark on the changes between like reactions (0.28 eV off, or about 100% of their mean size). On those molecules ωB97M-V (7%) and CCSD(T) (5%) met our marks. The highest step of one atom's removal didn't predict the measured activation energies of eight whole etches of Si and SiO₂, and missed our mark. Three of those, all by halogens or their atoms, had a stage for which no path to a stable product was found, and the other five were off by 0.8 eV on average (about 80%). These checks, and any counts of repeated searches, are from calculations in our DFT code, another code. The quickest 26 of 28 steps that were searched afresh in both codes had the same sort of outcome, though in one a search found only a part of the path. Their r²SCAN+rVV10 barriers and other energies differed by a mean 0.018 eV (under 2%), and by at most 0.05 eV but for two reaction energies (0.13 and 0.28 eV), whose searches probably found different products. The other 2 weren't compared. RPBE has no dispersion term, so can put a state that dispersion binds, as it does a large adsorbed molecule, far too high. The methods' agreement is therefore also counted without it. A value “on a cluster” is a hybrid's on the slab, corrected to the named method on a cluster that is cut from it, and so isn't independent of that hybrid's."}, {"for": ["1, (*Si)₂SiBr₂, bond to *Si (a back bond)"], "about": "Plane-wave PAW DFT on slabs in VASP 6.6.1, with no zero-point terms. A learned potential proposed the structures, r²SCAN+rVV10 converged them, and any other method is a single point on those. Where 17 saddles from the same search were set against experiments, mostly for small molecules on silicon and metals, r²SCAN+rVV10's energy from the gas was off by 0.38 eV on average (70% of their mean size), and too low in 16. Against seven measured activation energies of eliminations from silanes, halodisilanes and germanes in the gas, r²SCAN+rVV10 with zero-point terms was off by 0.18 eV on average (8%), and missed our mark on the changes between like reactions (0.28 eV off, or about 100% of their mean size). On those molecules ωB97M-V (7%) and CCSD(T) (5%) met our marks. The highest step of one atom's removal didn't predict the measured activation energies of eight whole etches of Si and SiO₂, and missed our mark. Three of those, all by halogens or their atoms, had a stage for which no path to a stable product was found, and the other five were off by 0.8 eV on average (about 80%). These checks, and any counts of repeated searches, are from calculations in our DFT code, another code. The quickest 26 of 28 steps that were searched afresh in both codes had the same sort of outcome, though in one a search found only a part of the path. Their r²SCAN+rVV10 barriers and other energies differed by a mean 0.018 eV (under 2%), and by at most 0.05 eV but for two reaction energies (0.13 and 0.28 eV), whose searches probably found different products. The other 2 weren't compared. RPBE has no dispersion term, so can put a state that dispersion binds, as it does a large adsorbed molecule, far too high. The methods' agreement is therefore also counted without it."}], "members": [{"member": "0, (*Si)₂(*SiBr)SiBr, bond to *SiBr (a dimer bond)", "note": "It's to the lowest product found. The path's own is -0.26 eV in r²SCAN+rVV10. ", "r²SCAN+rVV10": -0.91, "HSE06-D3(BJ)": -0.71, "rev-vdW-DF2": -0.76, "RPBE": -0.19}, {"member": "1, (*Si)₂SiBr₂, bond to *Si (a back bond)", "note": "Its own record lists a doubt. One of its site's halogens bridges two atoms. Its layer is crowded, and the value includes that strain or its relief. It's to the lowest product found, which is at another bond or site than the path. The path's own is -0.75 eV in r²SCAN+rVV10.", "r²SCAN+rVV10": -1.69, "HSE06-D3(BJ)": -1.41, "rev-vdW-DF2": -1.41, "RPBE": -0.97}, {"member": "2, (*Si)SiBr₃, bond to *Si (a back bond)", "note": "Its own record lists a doubt. Earlier steps left its group in a pit, and the value includes the relief of any strain there. Its layer is crowded, and the value includes that strain or its relief.", "r²SCAN+rVV10": -4.55, "HSE06-D3(BJ)": -3.8, "rev-vdW-DF2": -3.9, "RPBE": -6.09, "ωB97M-V on a cluster": -4.17}], "agreement": {"margin": 0.03, "all methods but RPBE and ωB97M-V on a cluster": {"on_each_member's_sign": {"agree": 3, "disagree": 0}, "on_each_pair's_order": {"agree": 3, "disagree": 0}}, "all methods": {"on_each_member's_sign": {"agree": 3, "disagree": 0}, "on_each_pair's_order": {"agree": 3, "disagree": 0}}, "HSE06-D3(BJ) against r²SCAN+rVV10": {"on_each_member's_sign": {"agree": 3, "disagree": 0}, "on_each_pair's_order": {"agree": 3, "disagree": 0}, "mean_difference": 0.41, "mean_absolute_difference_as_percent_of_the_mean_size": 17.2, "mean_absolute_difference_in_changes_between_members_as_percent_of_their_mean_size": 15.1}, "rev-vdW-DF2 against r²SCAN+rVV10": {"on_each_member's_sign": {"agree": 3, "disagree": 0}, "on_each_pair's_order": {"agree": 3, "disagree": 0}, "mean_difference": 0.36, "mean_absolute_difference_as_percent_of_the_mean_size": 15.1, "mean_absolute_difference_in_changes_between_members_as_percent_of_their_mean_size": 13.7}, "RPBE against r²SCAN+rVV10": {"on_each_member's_sign": {"agree": 3, "disagree": 0}, "on_each_pair's_order": {"agree": 3, "disagree": 0}, "mean_difference": -0.0333, "mean_absolute_difference_as_percent_of_the_mean_size": 41.7, "mean_absolute_difference_in_changes_between_members_as_percent_of_their_mean_size": 62.1}}}]}